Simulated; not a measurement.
{"material": "CuPd(110) on TiO₂(001) (brookite structure)", "family": "metal films on oxides and halides", "design": {"metal": "CuPd(110)", "substrate": "brookite-TiO2(001)"}, "interface": "CuPd(110) on TiO₂(001) (brookite structure)", "metal_structure": "caesium chloride", "model": "A clean film on a clean face, at 0 K. It is strained to a common cell with at least six of its atoms to a layer, and never to a smaller one or a multiple of that, even where the two lattices match, so it usually meets the face at many different sites. The work of adhesion is the work to part them, or twice the metal's surface energy if that is less. The contact angle follows from it by the Young–Dupré equation.", "method": "r²SCAN+rVV10 with PAW at 450 eV, in the DFT code. The learned potential PET-MAD searched for the face's reconstruction and the film's placing, and DFT relaxed the lowest that it found, with the ceramic's lower half held and the film's outer layers rigid. There is no dipole correction. Each material's crystal and surface energy, and an insulator's band edges, were calculated once beforehand, and aren't among this design's timed runs.", "check_against_measurements": {"summary": "The work of adhesion was compared with published wetting, mostly read at second hand (Harding 1970, Ogino 1973, Li 1992, Gladkikh 2015, and others). Nearly all is of liquid drops, whose works were divided by 0.78, the median ratio of the liquids' measured tensions to the calculated surface energies. On 46 pairs, changes were 0.73 J/m² off, against 0.84 for predicting none, but changes of substrate alone were no better than predicting none, and Fe, Co and Ni on silica came out about 1 J/m² too low. So the least change is supported only for a change of metal. A single contact angle, fitted to all pairs, does better, at 0.60. Pairs that reacted in the laboratory were left out, though some are allowed here, such as Ti on MgO. The angle was not scored, and the height and the barrier are unchecked. Three pairs that were found later, on Y₂O₃ and BaTiO₃, were missed by 0.4 to 0.6 J/m², and leave those figures nearly as they are. Only 16 of the listed crystals were compared, so the rest are unchecked, as are films of Sb, Bi and compounds.", "properties": {"work of adhesion": {"bar": "missed, with an error in a change of 0.73 J/m² where at most 0.45 was allowed, and 73% of signs right where 80% were needed", "least_change_taken_as_resolved": "0.8 J/m²"}}, "failed": {"a work of adhesion's change between two substrates": "an error in a change of 0.68 J/m², against a bar of 0.45 and 0.60 for predicting no change"}}, "warnings": ["A barrier below about 1 eV may be no barrier at all, since r²SCAN's Fermi level stops near its own conduction edge, which lies up to 0.8 eV below HSE06's.", "There is no Hubbard U, and no spin unless the metal is a magnet, so electrons that pass to the oxide's cations are poorly described.", "The film is perfectly ordered, and none of its elements is let gather at a face. Its contact angle is only formal."], "work_of_adhesion_J_per_m2": 1.2, "work_to_part_J_per_m2": 1.2, "work_to_part_before_sides_relax_J_per_m2": 1.47, "work_to_part_by_PET_MAD_J_per_m2": 0.82, "given_back_as_sides_relax_J_per_m2": {"film": 0.04, "ceramic": 0.24}, "contact_angle_degrees": 113, "metal_surface_energy_J_per_m2": 1.95, "ceramic_surface_energy_mean_of_both_faces_J_per_m2": 1.31, "first_layer_above_highest_ceramic_atom_angstrom": 1.83, "first_layer_to_nearest_ceramic_atom": {"Cu–O": {"least_angstrom": 1.91, "mean_angstrom": 2.43, "film_atoms": 11, "film_atoms_near_the_least": 6, "near_means_within_angstrom": 0.35}, "Cu–Ti": {"least_angstrom": 2.75, "mean_angstrom": 3.06, "film_atoms": 11, "film_atoms_near_the_least": 6, "near_means_within_angstrom": 0.35}, "Pd–O": {"least_angstrom": 2.11, "mean_angstrom": 2.47, "film_atoms": 11, "film_atoms_near_the_least": 7, "near_means_within_angstrom": 0.35}, "Pd–Ti": {"least_angstrom": 2.68, "mean_angstrom": 2.96, "film_atoms": 11, "film_atoms_near_the_least": 8, "near_means_within_angstrom": 0.35}}, "in_the_top_angstrom_of_a_cell_of_the_bare_face": "4 O and 2 Ti", "area_angstrom2": 140.9, "film_principal_strains": [0.052, -0.0214], "angle_as_laid_between_film_shortest_in_plane_bond_and_face_shortest_repeat_degrees": 0.0, "k_mesh": [5, 1, 1], "electron_barrier_with_HSE06_edges_eV": 0.86, "ceramic_HSE06_gap_on_its_mesh_eV": 3.87, "barrier_range_over_the_middle_atoms_eV": 0.48, "barrier_definition": "The bulk's HSE06 conduction edge, lined up on the electrostatic potential at the slab's middle atoms, less the slab's r²SCAN+rVV10 Fermi level. The range is the span of those atoms' line-ups. That span is between single sites of a thin, relaxed slab, and isn't the mean's error. In 173 test designs the innermost atoms alone moved the mean by at most about 0.25 eV.", "bulk_HSE06_and_r2SCAN_edges_seconds_on_16_CPUs": 169, "crystals": ["TiO₂ is indexed in Pbca, with a = 5.121 Å, b = 9.170 Å, c = 5.443 Å, as DFT relaxed it. It started from the Crystallography Open Database's entry 9009087, which PET-MAD relaxed first.", "CuPd is indexed in Pm-3m, with a = 2.966 Å, as DFT relaxed it. It started from the Crystallography Open Database's entry 9008813, which PET-MAD relaxed first."], "structure_relaxed_by_PET_MAD": {"cell_angstrom": [[5.121, 0.0, 0.0], [0.0, 27.509, 0.0], [0.0, 0.0, 29.21]], "elements": ["O", "O", "O", "O", "O", "O", "O", "O", "O", "O", "O", "O", "Ti", "Ti", "Ti", "Ti", "Ti", "Ti", "Ti", "Ti", "Ti", "Ti", "Ti", "Ti", "O", "O", "O", "O", "O", "O", "O", "O", "O", "O", "O", "O", "O", "O", "O", "O", "O", "O", "O", "O", "O", "O", "O", "O", "Ti", "Ti", "Ti", "Ti", "Ti", "Ti", "Ti", "Ti", "Ti", "Ti", "Ti", "Ti", "O", "O", "O", "O", "O", "O", "O", "O", "O", "O", "O", "O", "O", "O", "O", "O", "O", "O", "O", "O", "O", "O", "O", "O", "Ti", "Ti", "Ti", "Ti", "Ti", "Ti", "Ti", "Ti", "Ti", "Ti", "Ti", "Ti", "O", "O", "O", "O", "O", "O", "O", "O", "O", "O", "O", "O", "O", "O", "O", "O", "O", "O", "O", "O", "O", "O", "O", "O", "Ti", "Ti", "Ti", "Ti", "Ti", "Ti", "Ti", "Ti", "Ti", "Ti", "Ti", "Ti", "O", "O", "O", "O", "O", "O", "O", "O", "O", "O", "O", "O", "Pd", "Pd", "Pd", "Pd", "Pd", "Pd", "Pd", "Pd", "Pd", "Pd", "Pd", "Cu", "Cu", "Cu", "Cu", "Cu", "Cu", "Cu", "Cu", "Cu", "Cu", "Cu", "Pd", "Pd", "Pd", "Pd", "Pd", "Pd", "Pd", "Pd", "Pd", "Pd", "Pd", "Cu", "Cu", "Cu", "Cu", "Cu", "Cu", "Cu", "Cu", "Cu", "Cu", "Cu", "Pd", "Pd", "Pd", "Pd", "Pd", "Pd", "Pd", "Pd", "Pd", "Pd", "Pd", "Cu", "Cu", "Cu", "Cu", "Cu", "Cu", "Cu", "Cu", "Cu", "Cu", "Cu", "Pd", "Pd", "Pd", "Pd", "Pd", "Pd", "Pd", "Pd", "Pd", "Pd", "Pd", "Cu", "Cu", "Cu", "Cu", "Cu", "Cu", "Cu", "Cu", "Cu", "Cu", "Cu"], "positions_angstrom": [[0.576, 4.658, 5.5], [0.576, 13.828, 5.5], [0.576, 22.997, 5.5], [1.985, 0.072, 5.5], [1.985, 9.242, 5.5], [1.985, 18.412, 5.5], [2.926, 6.68, 5.737], [2.926, 15.849, 5.737], [2.926, 25.019, 5.737], [4.757, 2.095, 5.736], [4.757, 11.265, 5.736], [4.757, 20.434, 5.736], [3.199, 1.218, 6.2], [3.199, 10.387, 6.2], [3.199, 19.557, 6.2], [4.484, 5.803, 6.2], [4.484, 14.973, 6.2], [4.484, 24.142, 6.2], [2.072, 7.882, 6.796], [2.072, 17.052, 6.796], [2.072, 26.221, 6.796], [0.49, 3.297, 6.796], [0.49, 12.467, 6.796], [0.49, 21.637, 6.796], [2.233, 2.518, 7.031], [2.233, 11.688, 7.031], [2.233, 20.857, 7.031], [0.328, 7.103, 7.031], [0.328, 16.273, 7.031], [0.328, 25.442, 7.031], [4.106, 4.498, 7.357], [4.106, 13.668, 7.357], [4.106, 22.837, 7.357], [3.577, 9.082, 7.356], [3.577, 18.252, 7.356], [3.577, 27.422, 7.356], [1.58, 4.518, 8.391], [1.58, 13.688, 8.391], [1.58, 22.857, 8.391], [0.981, 9.103, 8.391], [0.981, 18.272, 8.391], [0.981, 27.442, 8.391], [4.853, 2.433, 8.517], [4.853, 11.602, 8.517], [4.853, 20.772, 8.517], [2.829, 7.018, 8.518], [2.829, 16.188, 8.518], [2.829, 25.357, 8.518], [4.504, 8.009, 8.71], [4.504, 17.179, 8.71], [4.504, 26.349, 8.71], [3.178, 3.425, 8.71], [3.178, 12.594, 8.71], [3.178, 21.764, 8.71], [0.709, 1.182, 9.699], [0.709, 10.352, 9.699], [0.709, 19.522, 9.699], [1.852, 5.767, 9.699], [1.852, 14.937, 9.699], [1.852, 24.107, 9.699], [0.182, 6.699, 9.786], [0.182, 15.868, 9.786], [0.182, 25.038, 9.786], [2.379, 2.114, 9.786], [2.379, 11.284, 9.786], [2.379, 20.453, 9.786], [3.502, 4.675, 9.997], [3.502, 13.845, 9.997], [3.502, 23.015, 9.997], [4.18, 0.09, 9.997], [4.18, 9.26, 9.997], [4.18, 18.43, 9.997], [0.936, 4.677, 11.135], [0.946, 13.846, 11.138], [0.932, 23.016, 11.116], [1.616, 0.095, 11.123], [1.624, 9.259, 11.148], [1.62, 18.433, 11.129], [2.779, 6.712, 11.32], [2.781, 15.882, 11.315], [2.766, 25.054, 11.316], [4.906, 2.128, 11.322], [4.912, 11.295, 11.322], [4.907, 20.466, 11.311], [3.265, 1.175, 11.412], [3.27, 10.341, 11.428], [3.257, 19.521, 11.411], [4.418, 5.756, 11.425], [4.425, 14.932, 11.415], [4.416, 24.112, 11.412], [1.94, 8.0, 12.42], [1.932, 17.173, 12.405], [1.911, 26.347, 12.4], [0.63, 3.421, 12.414], [0.646, 12.582, 12.416], [0.63, 21.756, 12.387], [2.309, 2.438, 12.571], [2.319, 11.604, 12.58], [2.318, 20.789, 12.576], [0.267, 7.012, 12.598], [0.259, 16.198, 12.568], [0.236, 25.366, 12.58], [4.142, 4.491, 12.752], [4.145, 13.65, 12.732], [4.141, 22.841, 12.73], [3.556, 9.062, 12.75], [3.55, 18.247, 12.715], [3.524, 27.427, 12.742], [1.545, 4.461, 13.861], [1.523, 13.641, 13.881], [1.532, 22.836, 13.8], [1.052, 9.033, 13.901], [1.046, 18.26, 13.852], [0.992, 27.394, 13.844], [4.853, 2.466, 14.089], [4.866, 11.602, 14.079], [4.845, 20.837, 14.077], [2.861, 7.005, 14.074], [2.846, 16.217, 14.057], [2.801, 25.426, 14.06], [4.577, 7.877, 14.218], [4.558, 17.106, 14.182], [4.532, 26.243, 14.22], [3.11, 3.27, 14.203], [3.159, 12.509, 14.191], [3.126, 21.7, 14.19], [0.63, 1.193, 15.037], [0.665, 10.377, 15.07], [0.632, 19.575, 15.027], [1.951, 5.775, 15.05], [1.941, 14.978, 15.037], [1.87, 24.153, 14.972], [0.311, 6.633, 15.387], [0.348, 15.946, 15.331], [0.241, 24.997, 15.316], [2.291, 2.012, 15.296], [2.285, 11.297, 15.36], [2.243, 20.519, 15.31], [3.277, 4.524, 15.635], [3.424, 13.822, 15.467], [3.294, 23.051, 15.539], [4.359, 0.02, 15.606], [4.337, 9.169, 15.549], [4.275, 18.438, 15.444], [4.414, 19.002, 17.49], [6.098, 43.859, 17.44], [5.736, 23.998, 17.452], [7.427, 21.26, 17.46], [3.702, 26.333, 17.477], [5.254, 31.33, 17.486], [6.972, 29.014, 17.46], [3.081, 34.062, 17.541], [4.85, 38.887, 17.563], [6.534, 36.483, 17.558], [2.8, 41.552, 17.508], [4.901, 21.521, 17.563], [6.944, 18.776, 17.569], [6.3, 26.518, 17.578], [3.182, 23.738, 17.416], [4.399, 28.847, 17.512], [5.63, 33.951, 17.369], [2.709, 31.51, 17.482], [3.961, 36.472, 17.43], [5.362, 41.382, 17.554], [7.408, 38.982, 17.348], [3.532, 44.044, 17.535], [5.888, 20.168, 19.564], [2.658, 17.663, 19.618], [7.361, 25.134, 19.496], [4.01, 22.717, 19.592], [5.397, 27.734, 19.588], [6.74, 32.734, 19.507], [3.564, 30.188, 19.544], [4.907, 35.177, 19.524], [6.425, 40.158, 19.526], [3.09, 37.728, 19.51], [4.455, 42.712, 19.569], [3.34, 20.189, 19.537], [5.227, 17.669, 19.53], [4.788, 25.218, 19.54], [6.574, 22.664, 19.475], [2.822, 27.684, 19.498], [4.193, 32.685, 19.477], [6.137, 30.212, 19.569], [7.472, 35.239, 19.606], [3.848, 40.217, 19.528], [5.65, 37.669, 19.62], [7.006, 42.7, 19.559], [4.256, 18.942, 21.613], [6.119, 43.95, 21.613], [5.653, 23.944, 21.613], [7.515, 21.443, 21.613], [3.791, 26.445, 21.613], [5.188, 31.446, 21.613], [7.05, 28.946, 21.613], [3.325, 33.947, 21.613], [4.722, 38.949, 21.613], [6.584, 36.448, 21.613], [2.86, 41.45, 21.613], [4.955, 21.443, 21.613], [6.817, 18.942, 21.613], [6.352, 26.445, 21.613], [3.093, 23.944, 21.613], [4.489, 28.946, 21.613], [5.886, 33.947, 21.613], [2.627, 31.446, 21.613], [4.024, 36.448, 21.613], [5.42, 41.45, 21.613], [7.283, 38.949, 21.613], [3.558, 43.95, 21.613], [5.886, 20.193, 23.71], [2.627, 17.692, 23.71], [7.283, 25.194, 23.71], [4.024, 22.694, 23.71], [5.42, 27.695, 23.71], [6.817, 32.697, 23.71], [3.558, 30.196, 23.71], [4.955, 35.198, 23.71], [6.352, 40.199, 23.71], [3.092, 37.698, 23.71], [4.489, 42.7, 23.71], [3.325, 20.193, 23.71], [5.188, 17.692, 23.71], [4.722, 25.194, 23.71], [6.584, 22.694, 23.71], [2.86, 27.695, 23.71], [4.256, 32.697, 23.71], [6.119, 30.196, 23.71], [7.515, 35.198, 23.71], [3.791, 40.199, 23.71], [5.653, 37.698, 23.71], [7.05, 42.7, 23.71]]}, "structure_relaxed_by_DFT": {"cell_angstrom": [[5.121, 0.0, 0.0], [0.0, 27.509, 0.0], [0.0, 0.0, 29.21]], "elements": ["O", "O", "O", "O", "O", "O", "O", "O", "O", "O", "O", "O", "Ti", "Ti", "Ti", "Ti", "Ti", "Ti", "Ti", "Ti", "Ti", "Ti", "Ti", "Ti", "O", "O", "O", "O", "O", "O", "O", "O", "O", "O", "O", "O", "O", "O", "O", "O", "O", "O", "O", "O", "O", "O", "O", "O", "Ti", "Ti", "Ti", "Ti", "Ti", "Ti", "Ti", "Ti", "Ti", "Ti", "Ti", "Ti", "O", "O", "O", "O", "O", "O", "O", "O", "O", "O", "O", "O", "O", "O", "O", "O", "O", "O", "O", "O", "O", "O", "O", "O", "Ti", "Ti", "Ti", "Ti", "Ti", "Ti", "Ti", "Ti", "Ti", "Ti", "Ti", "Ti", "O", "O", "O", "O", "O", "O", "O", "O", "O", "O", "O", "O", "O", "O", "O", "O", "O", "O", "O", "O", "O", "O", "O", "O", "Ti", "Ti", "Ti", "Ti", "Ti", "Ti", "Ti", "Ti", "Ti", "Ti", "Ti", "Ti", "O", "O", "O", "O", "O", "O", "O", "O", "O", "O", "O", "O", "Pd", "Pd", "Pd", "Pd", "Pd", "Pd", "Pd", "Pd", "Pd", "Pd", "Pd", "Cu", "Cu", "Cu", "Cu", "Cu", "Cu", "Cu", "Cu", "Cu", "Cu", "Cu", "Pd", "Pd", "Pd", "Pd", "Pd", "Pd", "Pd", "Pd", "Pd", "Pd", "Pd", "Cu", "Cu", "Cu", "Cu", "Cu", "Cu", "Cu", "Cu", "Cu", "Cu", "Cu", "Pd", "Pd", "Pd", "Pd", "Pd", "Pd", "Pd", "Pd", "Pd", "Pd", "Pd", "Cu", "Cu", "Cu", "Cu", "Cu", "Cu", "Cu", "Cu", "Cu", "Cu", "Cu", "Pd", "Pd", "Pd", "Pd", "Pd", "Pd", "Pd", "Pd", "Pd", "Pd", "Pd", "Cu", "Cu", "Cu", "Cu", "Cu", "Cu", "Cu", "Cu", "Cu", "Cu", "Cu"], "positions_angstrom": [[0.576, 4.658, 5.5], [0.576, 13.828, 5.5], [0.576, 22.997, 5.5], [1.985, 0.072, 5.5], [1.985, 9.242, 5.5], [1.985, 18.412, 5.5], [2.926, 6.68, 5.737], [2.926, 15.849, 5.737], [2.926, 25.019, 5.737], [4.757, 2.095, 5.736], [4.757, 11.265, 5.736], [4.757, 20.434, 5.736], [3.199, 1.218, 6.2], [3.199, 10.387, 6.2], [3.199, 19.557, 6.2], [4.484, 5.803, 6.2], [4.484, 14.973, 6.2], [4.484, 24.142, 6.2], [2.072, 7.882, 6.796], [2.072, 17.052, 6.796], [2.072, 26.221, 6.796], [0.49, 3.297, 6.796], [0.49, 12.467, 6.796], [0.49, 21.637, 6.796], [2.233, 2.518, 7.031], [2.233, 11.688, 7.031], [2.233, 20.857, 7.031], [0.328, 7.103, 7.031], [0.328, 16.273, 7.031], [0.328, 25.442, 7.031], [4.106, 4.498, 7.357], [4.106, 13.668, 7.357], [4.106, 22.837, 7.357], [3.577, 9.082, 7.356], [3.577, 18.252, 7.356], [3.577, 27.422, 7.356], [1.58, 4.518, 8.391], [1.58, 13.688, 8.391], [1.58, 22.857, 8.391], [0.981, 9.103, 8.391], [0.981, 18.272, 8.391], [0.981, 27.442, 8.391], [4.853, 2.433, 8.517], [4.853, 11.602, 8.517], [4.853, 20.772, 8.517], [2.829, 7.018, 8.518], [2.829, 16.188, 8.518], [2.829, 25.357, 8.518], [4.504, 8.009, 8.71], [4.504, 17.179, 8.71], [4.504, 26.349, 8.71], [3.178, 3.425, 8.71], [3.178, 12.594, 8.71], [3.178, 21.764, 8.71], [0.709, 1.182, 9.699], [0.709, 10.352, 9.699], [0.709, 19.522, 9.699], [1.852, 5.767, 9.699], [1.852, 14.937, 9.699], [1.852, 24.107, 9.699], [0.182, 6.699, 9.786], [0.182, 15.868, 9.786], [0.182, 25.038, 9.786], [2.379, 2.114, 9.786], [2.379, 11.284, 9.786], [2.379, 20.453, 9.786], [3.502, 4.675, 9.997], [3.502, 13.845, 9.997], [3.502, 23.015, 9.997], [4.18, 0.09, 9.997], [4.18, 9.26, 9.997], [4.18, 18.43, 9.997], [0.943, 4.688, 11.117], [0.951, 13.852, 11.118], [0.938, 23.026, 11.105], [1.617, 0.102, 11.107], [1.619, 9.266, 11.13], [1.615, 18.444, 11.112], [2.77, 6.716, 11.313], [2.774, 15.887, 11.3], [2.76, 25.056, 11.311], [4.917, 2.134, 11.313], [4.918, 11.295, 11.311], [4.916, 20.472, 11.308], [3.272, 1.188, 11.426], [3.275, 10.347, 11.438], [3.264, 19.532, 11.419], [4.413, 5.774, 11.435], [4.419, 14.936, 11.422], [4.416, 24.123, 11.427], [1.917, 8.008, 12.422], [1.914, 17.175, 12.4], [1.893, 26.347, 12.398], [0.656, 3.43, 12.411], [0.666, 12.583, 12.412], [0.658, 21.758, 12.395], [2.323, 2.459, 12.532], [2.328, 11.617, 12.54], [2.334, 20.813, 12.53], [0.25, 7.032, 12.551], [0.25, 16.211, 12.519], [0.22, 25.392, 12.539], [4.148, 4.505, 12.746], [4.142, 13.653, 12.717], [4.146, 22.85, 12.73], [3.551, 9.072, 12.743], [3.551, 18.252, 12.701], [3.524, 27.44, 12.742], [1.554, 4.471, 13.85], [1.517, 13.642, 13.856], [1.54, 22.846, 13.795], [1.05, 9.033, 13.888], [1.048, 18.26, 13.83], [0.997, 27.402, 13.821], [4.879, 2.484, 14.057], [4.88, 11.61, 14.058], [4.874, 20.848, 14.073], [2.844, 7.017, 14.058], [2.832, 16.219, 14.033], [2.792, 25.438, 14.054], [4.552, 7.901, 14.217], [4.536, 17.127, 14.161], [4.506, 26.292, 14.227], [3.15, 3.314, 14.193], [3.185, 12.527, 14.182], [3.16, 21.735, 14.186], [0.668, 1.219, 15.01], [0.673, 10.387, 15.074], [0.648, 19.57, 15.029], [1.945, 5.792, 15.059], [1.924, 14.981, 15.022], [1.869, 24.166, 14.986], [0.3, 6.652, 15.337], [0.331, 15.946, 15.275], [0.242, 25.034, 15.261], [2.322, 2.036, 15.251], [2.285, 11.314, 15.314], [2.26, 20.519, 15.24], [3.307, 4.548, 15.604], [3.441, 13.852, 15.42], [3.317, 23.064, 15.524], [4.371, 0.083, 15.6], [4.312, 9.198, 15.519], [4.251, 18.452, 15.396], [4.343, 18.996, 17.43], [6.088, 43.85, 17.385], [5.682, 23.984, 17.391], [7.432, 21.223, 17.382], [3.73, 26.286, 17.42], [5.243, 31.302, 17.424], [6.95, 28.981, 17.411], [3.05, 34.067, 17.459], [4.836, 38.884, 17.476], [6.534, 36.452, 17.474], [2.832, 41.531, 17.457], [4.901, 21.502, 17.512], [6.874, 18.771, 17.538], [6.333, 26.47, 17.542], [3.118, 23.732, 17.391], [4.369, 28.812, 17.402], [5.601, 33.908, 17.336], [2.693, 31.51, 17.437], [3.968, 36.466, 17.383], [5.4, 41.366, 17.518], [7.397, 38.95, 17.302], [3.517, 44.032, 17.501], [5.87, 20.162, 19.492], [2.637, 17.655, 19.544], [7.346, 25.102, 19.444], [4.006, 22.703, 19.518], [5.382, 27.734, 19.49], [6.729, 32.718, 19.444], [3.561, 30.152, 19.457], [4.888, 35.164, 19.452], [6.435, 40.135, 19.458], [3.078, 37.709, 19.448], [4.462, 42.706, 19.497], [3.322, 20.18, 19.481], [5.202, 17.668, 19.459], [4.776, 25.208, 19.489], [6.571, 22.637, 19.395], [2.811, 27.641, 19.433], [4.181, 32.661, 19.396], [6.133, 30.203, 19.501], [7.452, 35.217, 19.537], [3.856, 40.206, 19.463], [5.638, 37.656, 19.528], [7.012, 42.68, 19.488], [4.252, 18.93, 21.524], [6.114, 43.939, 21.524], [5.648, 23.932, 21.524], [7.511, 21.431, 21.524], [3.786, 26.433, 21.524], [5.183, 31.434, 21.524], [7.045, 28.934, 21.524], [3.32, 33.935, 21.524], [4.717, 38.937, 21.524], [6.58, 36.436, 21.524], [2.855, 41.438, 21.524], [4.95, 21.431, 21.524], [6.812, 18.93, 21.524], [6.347, 26.433, 21.524], [3.088, 23.932, 21.524], [4.484, 28.934, 21.524], [5.881, 33.935, 21.524], [2.622, 31.434, 21.524], [4.019, 36.436, 21.524], [5.416, 41.438, 21.524], [7.278, 38.937, 21.524], [3.553, 43.939, 21.524], [5.881, 20.181, 23.622], [2.622, 17.68, 23.622], [7.278, 25.182, 23.622], [4.019, 22.682, 23.622], [5.416, 27.683, 23.622], [6.812, 32.685, 23.622], [3.553, 30.184, 23.622], [4.95, 35.186, 23.622], [6.347, 40.187, 23.622], [3.088, 37.687, 23.622], [4.484, 42.688, 23.622], [3.321, 20.181, 23.622], [5.183, 17.68, 23.622], [4.717, 25.182, 23.622], [6.58, 22.682, 23.622], [2.855, 27.683, 23.622], [4.252, 32.685, 23.622], [6.114, 30.184, 23.622], [7.511, 35.186, 23.622], [3.786, 40.187, 23.622], [5.648, 37.686, 23.622], [7.045, 42.688, 23.622]]}, "run_times": ["search of a film's placings with PET-MAD (232 atoms): 286 s on 16 vCPUs (AMD EPYC).", "r²SCAN+rVV10 relaxation of a slab, 5 runs (88 to 232 atoms): 87 to 1,740 s each on 16 vCPUs (AMD EPYC, Intel Xeon).", "r²SCAN+rVV10 levels of a slab (232 atoms): 193 s on 16 vCPUs (AMD EPYC)."]}